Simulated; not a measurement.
{"formula": "SnSi(PO4)2", "space_group": "C2/m", "property": "Bader charges", "method": {"name": "r²SCAN, with Bader's analysis of the density", "program": "our DFT code", "known_error": "In our tests on over 100 crystals, our DFT code's and VASP's mean charges of an element differed by 0.01 e in the median, and by about 0.3 e at most, in perchlorates, where our DFT code's match a calculation with all the electrons."}, "notes": ["Sites are numbered by element in the order of the structure's list, and are given only where an element's atoms differ by 0.05 e or more.", "A Bader charge is not an oxidation state: in a salt it's usually smaller, and in an alloy it also counts how the atoms share the space.", "Our own script averages the atoms' charges, and gives any maximum of the density on a bond between two like atoms of a non-metal or metalloid to those atoms.", "The values leave out spin–orbit coupling.", "The remaining notes are on the crystal's structure and ground state.", "The gap in r²SCAN is typically 20 to 30% too narrow, by our tests."], "values": {"mean_charges_e": {"Sn": 1.61, "Si": 3.38, "P": 3.9, "O": -1.6}, "charges_of_unlike_sites_e": {"O1": -1.63, "O2": -1.55, "O3": -1.61}, "mean_basin_volumes_Å3": {"Sn": 20.0, "Si": 2.4, "P": 2.8, "O": 14.0}}, "structure": {"cell": {"a": 7.768, "b": 4.988, "c": 7.259, "beta": 93.33}, "sites": [["Sn", "2a", 0, 0, 0], ["Si", "2c", 0, 0, 0.5], ["P", "4i", 0.3625, 0, 0.7018], ["O", "4i", 0.2191, 0, 0.5504], ["O", "4i", 0.3076, 0, 0.8981], ["O", "8j", 0.0237, 0.2477, 0.3245]], "relaxed_in": "r²SCAN", "starting_structure": "a calculated one from the Alexandria database"}, "ground_state": {"method": "r²SCAN", "program": "our DFT code", "energy_above_hull_meV_per_atom": 48, "magnetic_order": "none"}, "run_times": {"this_property": ["Our DFT code, r²SCAN single point with Bader charges (12 atoms, 288 k-points): 20 s on 4 vCPUs (AMD EPYC)."]}}